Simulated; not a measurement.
{"formula": "Ba3ZnFe2O9", "space_group": "P-3m1", "property": "magnetic ordering temperature, exchange couplings and magnons", "method": {"name": "r²SCAN linear response, with a classical Monte Carlo", "program": "The DFT code and UppASD 6.0.2", "known_error": "For each of ten metals of 3d elements in our tests, it gave too high an ordering temperature, by a factor of up to two, and for SrFeO₃ by four."}, "notes": ["The spins are turned slightly, with all the electrons free to relax, and the energy is mapped on E = −Σ J e·e over pairs of unit vectors, so a positive J favours parallel spins.", "The response is on a k-mesh of 525 points, with 162 empty bands and a smearing of 0.1 eV.", "The response leaves out the U with which the crystal was relaxed.", "The Curie–Weiss temperature is much rougher than an ordering temperature, and can have the wrong sign where couplings compete.", "A coupling's neighbours are the number of such pairs that an atom of its first site has, on average.", "The remaining notes are on the crystal's structure and ground state.", "r²SCAN+U can choose the wrong magnetic order, or give one to a crystal that really has none."], "caution": "Some of these results are doubtful; see the notes after them.", "values": {"curie_temperature_K": 92, "mean_field_temperature_K": 145, "curie_weiss_temperature_K": 145, "model_keeps_the_order": true, "magnon_bandwidth_meV": 58, "mean_spins_with_what_they_induce_μB": {"Fe": 3.14}, "chief_couplings": [{"pair": "Fe–Fe", "distance_Å": 4.01, "neighbours": 3, "J_meV": 12.1}, {"pair": "Fe–Fe", "distance_Å": 5.58, "neighbours": 3, "J_meV": -0.27}, {"pair": "Fe–Fe", "distance_Å": 5.61, "neighbours": 6, "J_meV": -1.4}, {"pair": "Fe–Fe", "distance_Å": 6.9, "neighbours": 5, "J_meV": 0.37}, {"pair": "Fe–Fe", "distance_Å": 8.89, "neighbours": 6, "J_meV": 0.7}, {"pair": "Fe–Fe", "distance_Å": 8.89, "neighbours": 12, "J_meV": 0.4}]}, "structure": {"cell": {"a": 5.614, "c": 6.894}, "sites": [["Ba", "1a", 0, 0, 0], ["Ba", "2d", "1/3", "2/3", 0.3326], ["Zn", "1b", 0, 0, 0.5], ["Fe", "2d", "1/3", "2/3", 0.8293], ["O", "3e", 0.5, 0, 0], ["O", "6i", 0.1743, 0.8257, 0.6777]], "relaxed_in": "r²SCAN+U (U = 2.5 eV on Fe)", "starting_structure": "a calculated one from the Alexandria database"}, "ground_state": {"method": "r²SCAN+U", "program": "dft", "energy_above_hull_meV_per_atom": 84, "magnetic_order": "ferromagnetic"}, "notes_on_the_results": {"notes": ["An oxide or a halide without a gap is often a false metal, whose couplings can be far from the real crystal's.", "In this calculation it is a metal.", "All of one atom's couplings add up to: Fe +37.6 meV. The model fades them out between 7 and 14 Å, and each sum is of the faded ones, though the chief couplings are given whole.", "In the model this order is stable against every small turn, so no spiral, canting or other order lies lower.", "The order's stiffness depends on distant couplings, which fade out of the model between 7 and 14 Å, so the Monte Carlo's figure is rough.", "The magnons are from linear spin-wave theory without anisotropy, and the stiffness D of ħω = Dq² is 85 meV Å², the geometric mean of three principal values that run from 63 to 99. That is an exchange stiffness A of 1.1 pJ/m. But the long waves depend too much on distant couplings for that to be given as a value. The higher magnons would be broadened by the electrons' spin flips.", "The remaining notes are on the crystal's structure and ground state.", "The crystal comes out as a metal with its U, which suits insulators: a U favours moments, and an order of charges or orbitals that would open a gap can be missed."]}, "run_times": {"this_property": ["r²SCAN single point (15 atoms, 100 k-points, spin-polarised, light settings): 11 s on 4 vCPUs (AMD EPYC).", "r²SCAN single point with exchange couplings (15 atoms, 525 k-points, spin-polarised): 12 min on 16 vCPUs (AMD EPYC).", "UppASD, classical Heisenberg Monte Carlo temperature scan with the model's ground state and spin waves (2 spins and 118 couplings per cell, supercells of some thousands of spins): 21 s on 16 vCPUs (AMD EPYC).", "Together these used 3.3 vCPU-hours."]}}